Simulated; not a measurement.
{"formula": "CuBO2", "space_group": "I-42d", "property": "point defect", "of": {"defect": "Be on B's site"}, "method": {"name": "r²SCAN supercell at one k-point, searched from several starting structures in PBEsol, corrected for its size, and set against HSE06's band edges", "program": "VASP 6.6.1, with our DFT code for the band edges and the permittivity, and pydefect 0.10.1 for the correction", "known_error": "Twenty-four acceptors' levels were 0.26 eV from measured ones on average, and mostly too deep, and localised holes were up to 0.8 eV too deep; formation energies were 0.5 eV off for Schottky and Frenkel pairs, nearly all in halides, and a like calculation of neutral oxygen vacancies was 0.8 eV off."}, "notes": ["Charges from +1 to −1 were calculated, in a supercell of 104 atoms whose images lie 9.7 Å apart. There, at one mean-value k-point, away from Γ, VASP relaxed eight defect structures with PBEsol, and then, with r²SCAN, the best at each charge that the defect held. A relaxation stops, often at its first step in the second functional, once it is predicted to gain under 4 meV more in the first or 8 meV in the second, and that gain is counted. One that runs out of steps may have up to 50 meV left. The size correction (after Kumagai and Oba) uses a static permittivity of 9.9 to 11.2 by axis.", "The remaining notes are on the crystal's structure and ground state.", "r²SCAN binds monovalent Cu in oxides too weakly against divalent Cu and the metal, by about 0.1 eV for each Cu atom in our test against measurement. So it makes Cu₂O unstable against CuO and Cu, though the real one is stable.", "r²SCAN puts Cu's and Ag's filled d levels too high, so such a compound's gap is typically 0.8 to 1.5 eV too narrow, and can close."], "caution": "Some of these results are doubtful; see the notes after them.", "values": {"host_band_gap_eV": 2.9, "stable_charges": [0, -1], "further_charges_may_be_stable": true, "transition_levels": [{"charges": "0/-1", "above_valence_band_eV": 0.98, "below_conduction_band_eV": 1.93, "kind": "hole localised at the defect"}], "formation_energy_with_fermi_level_at_valence_band_top_eV": {"0": -0.72, "-1": 0.26}, "formation_energy_with_fermi_level_in_mid_gap_eV": -1.19, "growth_for_these_energies": {"favours_the_defect": "most", "chemical_potentials_from_elements_at_0_K_eV": {"Be": -4.41, "B": -4.24}, "in_equilibrium_with": ["the phases into which the crystal would decompose, in its place", "elemental Cu", "solid CuB₂O₄ from the Materials Project", "solid BeO from the Materials Project", "solid CuO from the Materials Project"]}, "unpaired_electrons": {"0": 1, "-1": 0}, "capture_of_a_carrier": {"charge_before": 0, "captures": "electron", "zero_phonon_line_eV": 1.93, "relaxation_energy_eV": 0.68, "mean_phonon_energy_meV": 86, "huang_rhys_factor": 7.9, "classical_barrier_to_nonradiative_capture_eV": 0.57, "emission_peak_if_radiative_eV": 1.24, "emission_width_at_300_K_eV": 0.59}}, "structure": {"cell": {"a": 4.326, "c": 6.856}, "sites": [["Cu", "4a", 0, 0, 0], ["B", "4b", 0, 0, 0.5], ["O", "8d", 0.3694, 0.25, 0.125]], "relaxed_in": "r²SCAN", "starting_structure": "a guess, made by putting other elements into a known structure and scaling its cell"}, "ground_state": {"method": "r²SCAN", "program": "our DFT code", "energy_above_hull_meV_per_atom": 232, "magnetic_order": "none"}, "notes_on_the_results": {"notes": ["Its formation energy is below zero at every Fermi level, so either the crystal takes up this defect in bulk, or a competing phase that would limit it isn't listed.", "Aligned by the mean electrostatic potential, HSE06's valence-band top lies 1.43 eV below r²SCAN's, and its conduction-band bottom 0.35 eV above r²SCAN's, whose gap is 1.12 eV with the supercell's settings. Unless it is said below, a deep level stays put while those edges move, so its depth changes by that edge's shift.", "At the level (0/−1) the hole is localised on a single Cu (one with 4 O neighbours). Its energy is taken from the orbital that it empties, in the distorted cell with that orbital filled, since r²SCAN would spread it out, and moves with the valence-band top from r²SCAN to HSE06. It isn't known whether the defect can turn positive, since no starting structure put a second hole into the first one's distortion.", "At a charge of −1, it has 4 O at 1.62 Å, where B had 4 O at 1.49 Å. At a charge of 0 the defect has the localised hole. 79% of its orbital is on one Cu. The Cu's 4 bonds to O, of 2.03 to 2.14 Å, shorten by between 0.06 and 0.12 Å.", "These energies put the crystal 232 meV per atom above its competing phases of other formulas, so it is taken as level with them, which narrows the chemical potentials' range or fixes them.", "At a charge of 0 the defect can capture an electron from the conduction-band bottom, which frees 1.93 eV. The atoms then move, by 2.3 amu^½ Å in mass-weighted distance, and give 0.68 eV to phonons, so the emission peaks at 1.24 eV. Of that relaxation, 0.27 eV is the correction for the cell's size, mostly for the ions' polarisation beyond it. The motion and its forces are only those within the cell. By the forces that set off that motion, the phonons' mean energy is 86 meV, and so the Huang–Rhys factor is 7.9. That makes the band 0.57 eV wide at half its height in the cold, and 0.59 eV at 300 K. The two states' parabolas cross 0.57 eV up, which is the classical barrier to capture without light. Any error in HSE06's gap passes into these energies. Stiff modes rule the phonons' mean energy, so the Huang–Rhys factor is a lower bound. In our tests in GaN, this method's emission peaks were 0.15 to 0.9 eV too low.", "By this method a hole also traps itself in the perfect crystal, by 0.56 eV, so no more than the rest of its depth binds it to the defect.", "O₂ is taken as no richer than at 1000 K and 1 bar, and all else is at 0 K. With the Fermi level less than 2.64 eV below the conduction-band bottom its energy is below zero, so it would form until it had pushed the Fermi level back. No growth is in equilibrium with so unstable a crystal. Its own atoms' chemical potentials are on average 0.23 eV higher than those that are used, and one element's may be many times that, which would shift the formation energies, but not the levels.", "Only the nearest neighbours are listed, so longer bonds may be left out. HSE06 often makes so wide a gap too narrow, by a few tenths of an eV or, in the widest, by over 2 eV, so levels may lie further from one edge or both than is given, and one just inside the true gap may be missed. The edges' error also passes into the formation energies of charged states, and of those with a shallow or localised carrier."]}, "run_times": {"this_property": ["Our DFT code, r²SCAN single point (8 atoms, 128 k-points): 5 s on 4 vCPUs (AMD EPYC).", "Our DFT code, HSE06 single point with band energies (8 atoms, 245 k-points, bands at 1 k-point): 13 min on 16 vCPUs (AMD EPYC).", "Our DFT code, r²SCAN single point with band energies (8 atoms, 7×7×7 k-mesh, bands at 4 k-points): 8 s on 4 vCPUs (AMD EPYC).", "Our DFT code, r²SCAN DFPT Γ-point phonons, permittivity and Born charges with their ground state (8 atoms, 7×7×7 k-mesh, further k-points of its own for the field's response): 22 s on 16 vCPUs (AMD EPYC).", "pydefect, finite-size charge corrections, 11 runs: 2 to 5 s each on 4 vCPUs, summing to 33 s.", "Its runs, timed or not, include those on the perfect crystal, and any on an element, but not those behind its hull of competing phases."]}}